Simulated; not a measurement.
{"formula": "CuRh2S4", "space_group": "Fd-3m", "property": "sound speeds, the Debye temperature, and rough estimates of the thermal conductivity", "method": {"name": "Christoffel's equation for sound, starting from the crystal as relaxed in revTPSS", "program": "VASP 6.6.1", "run_in": "revTPSS", "by_quantity": ["Debye temperature, longitudinal speed of sound, transverse speed of sound: revTPSS, from the elastic constants"], "in_general": "The elastic constants, from strained cells in the ground state's own method, give the speeds and the Debye temperature. Cahill's model gives the conductivity of a glass, and Slack's formula a rough one for the crystal, with no scattering calculated and the anharmonicity guessed from Poisson's ratio. In our test on 51 measured crystals, with r²SCAN's elastic constants, Slack's was typically off by a factor of 2.6, either way. The ground state's own program gives the stresses. Our own scripts fit the elastic constants to them, and apply the published formulas."}, "structure": {"origin_choice": 2, "cell": {"a": 9.792}, "sites": [["Cu", "8a", 0.125, 0.125, 0.125], ["Rh", "16d", 0.5, 0.5, 0.5], ["S", "32e", 0.2589, 0.2589, 0.2589]], "relaxed_in": "revTPSS", "starting_structure": "a measured one from the Crystallography Open Database"}, "values": {"longitudinal_sound_speed_of_a_polycrystal_in_km/s": 5.22, "shear_sound_speed_of_a_polycrystal_in_km/s": 2.23, "Debye_mean_of_the_sound_speeds_in_km/s": 2.51, "highest_sound_speed_in_any_direction_in_km/s": 5.44, "lowest_sound_speed_in_any_direction_in_km/s": 2.01, "acoustic_impedance_of_a_polycrystal_in_MRayl": 29.4, "Debye_temperature_from_the_elastic_constants_in_K": 292, "least_lattice_thermal_conductivity_at_300_K_by_Cahill's_model_in_W/(m_K)": 0.74, "lattice_thermal_conductivity_at_300_K_by_Slack's_formula_in_W/(m_K)": null}, "notes_on_the_results": {"notes": ["Sound, from the elastic constants by VASP's revTPSS: in a polycrystal 5.22 km/s lengthwise and 2.23 in shear, from a bulk modulus of 116 GPa, a shear modulus of 28.0 GPa and a density of 5.63 g/cm³. Its acoustic impedance is 29.4 MRayl.", "The three waves' speeds in km/s are 5.44, 2.01 and 2.01 along a. Over all directions they range from 2.01 to 5.44.", "Debye temperature: 292 K, from a mean speed of 2.51 km/s, which is over the single crystal's directions and weights the slowest waves most.", "Cahill's model gives 0.74 W/(m K) at 300 K for the conductivity that its lattice would have as a glass, which is roughly the least that it could have.", "In revTPSS it is a metal, whose electrons carry and scatter heat, so Slack's estimate is left out."]}, "run_times": {"this_calculation": ["The learned potential PET-OMat, finite-difference Hessian to precondition DFT's relaxation, 2 runs (14 atoms): 8 s each on 4 vCPUs (AMD EPYC).", "VASP, revTPSS relaxation in a fixed cell for the elastic constants, 2 runs (14 atoms, 9×9×9 k-mesh, 3 steps): 15 min each on 32 vCPUs (AMD EPYC).", "Together these used 16 vCPU-hours."]}}